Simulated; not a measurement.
{"subject": "Segregation of Mo in place of Ni to the coincidence interface of NiAl(110) with bcc Ta(110)", "series": ["Guests in place of Ni at the coincidence interface of NiAl(110) with bcc Ta(110), in which the guest changes", "Mo in place of Ni at the interfaces of NiAl (CsCl type), in which the other material or the faces that meet changes"], "method": "Plane-wave PAW r²SCAN, at a cutoff of 480 eV, with no spin–orbit coupling, zero-point energy or entropy. The periodic cell has 132 sites and one guest for every 0.70 nm² of the interface, 8.6 Å from its images. Its size is fixed, and its second interface, whose atoms are held, is 16.5 Å away across the NiAl. The learned potential PET-MAD proposed forms at the interface from 29 starts. r²SCAN relaxed 4 of those forms, mostly the likeliest to be lowest. The perfect crystal, in a cell of 128 sites, was searched likewise. Throughout, the perfect crystal included, the guest replaces one Ni atom. It may prefer another sort of site, which isn't compared here. The interface has more symmetry than the whole cell, so some of the forms that were relaxed may be near copies. Only the lowest of any that match is listed. A guest beside a vacancy wasn't tried, and a large one may lie lower there. Nor was it tried on the sites of the Ta or inside that, where it may lie lower. Relaxations ran to 0.015 eV/Å, looser than the program's default, on 6 k-points with a Gaussian smearing of 0.25 eV. Each energy is a single point on 34 k-points, at a smearing of 0.15 eV, with a search for lower electronic states, extrapolated to no smearing. In those the program solves a few k-points and interpolates to the rest, which isn't its default, and the search's trials take a coarser mesh. The other cells' meshes are about as dense. The other methods are such single points on r²SCAN's lowest structures, scaled to their own volume of NiAl: PBEsol (360 eV, lengths × 0.9993) and RPBE (360 eV, lengths × 1.0186). Neighbours are an element's atoms up to 1.25 times as far as its nearest. A Bader charge is left out where the program warned that the basins are ill-defined. A segregation energy is a form's energy less that of the guest's lowest form in the perfect crystal, so a negative one means that the interface binds it. The perfect crystal's lowest form was also relaxed in r²SCAN in a cell of 432 sites. That changes its lowest energy by -0.12 eV in r²SCAN, and the segregation energies count from there. PBEsol and RPBE take r²SCAN's change. Whether the guest would dissolve or precipitate isn't tested.", "known_errors": "In our tests on 6 cases at interfaces, twice the area moved the lowest segregation energy by 0.04 eV on average (8% of the mean size, and at most 0.11 eV), and the change in the work of separation by 0.07 eV on average (8% of the mean size, and at most 0.18 eV). Harder searches on other potentials found a form over 0.05 eV lower, in the bulk or at the interface, in none of 20 random cases, and on the faces in 4 of 20. None of those tests had a compound wire or SiO2. ", "lab_check": "Too few measurements could be compared to pass or fail our segregation energies at interfaces. Against the only one, a loosely measured enthalpy at Al's interface with Al₂O₃, r²SCAN bound the guest too weakly, by 57% of the measured size.", "clean_interface": {"method": "r²SCAN", "surface_cells_of_wire_and_partner": [2, 3], "angle_between_their_shortest_lattice_vectors_deg": 0.0, "wire_strain_percent": 0, "partner_principal_strains_percent": [0.1, 0.1], "wire_thickness_A": 16.5, "partner_thickness_A": 9.3, "wire_atoms_in_a_full_layer": 12, "wire_atoms_added_at_the_interface": 12, "wires_outer_layers": [{"atoms": 12, "spacing_from_the_partners_first_layer_A": 2.31}], "pairs_across_the_interface": {"Al-Ta": {"shortest_A": 2.77, "within_3.49_A": {"pairs_per_nm2": 25.9, "mean_A": 2.9}}, "Ni-Ta": {"shortest_A": 2.67, "within_3.53_A": {"pairs_per_nm2": 25.9, "mean_A": 2.96}}}, "work_of_separation_J_m2": 3.84, "parted_face": "The faces keep the interface's own arrangement or number of atoms, so they aren't both perfect.", "work_of_adhesion_against_a_perfect_face_J_m2": 3.85, "work_of_parting_one_layer_within_the_wire_J_m2": 3.53, "found_by": "learned potentials' searches over translations and the number of the wire's formula units, with the lowest forms relaxed in r²SCAN. The orientation and termination were chosen, and the interface was kept sharp."}, "in_the_perfect_crystal": [{"form": "in place of Ni", "r²SCAN": {"site_without_the_guest": {"neighbours": "8 Al at a mean 2.48 Å and 6 Ni at a mean 2.86 Å", "Voronoi_volume_A3": 11.7}, "guest_to_neighbours_A": {"Al": [2.54, 2.55, 2.55, 2.55, 2.55, 2.55, 2.55, 2.55], "Ni": [2.9, 2.9, 2.9, 2.9, 2.9, 2.9]}, "guest_Voronoi_volume_A3": 12.6, "largest_move_of_the_host_A": 0.07, "guest_Bader_charge_e": -2.76, "guest_Hirshfeld_moment_muB": 0.0}, "PBEsol": {"guest_Hirshfeld_moment_muB": 0.0}, "RPBE": {"guest_Hirshfeld_moment_muB": 0.0}}], "at_the_interface": [{"form": "in place of Ni, 1.1 Å from the plane (the roomiest site)", "r²SCAN": {"site_without_the_guest": {"neighbours": "6 Al at a mean 2.51 Å, 2 Ta at a mean 2.70 Å and 4 Ni at a mean 2.87 Å", "Voronoi_volume_A3": 13.4}, "guest_to_neighbours_A": {"Al": [2.57, 2.57, 2.61, 2.61, 2.7, 2.7], "Ta": [2.62, 2.63], "Ni": [2.91, 2.92, 3.04, 3.05]}, "guest_Voronoi_volume_A3": 14.6, "largest_move_of_the_host_A": 0.12, "guest_Bader_charge_e": -1.7, "guest_Hirshfeld_moment_muB": 0.0, "segregation_energy_eV": -0.67}, "PBEsol": {"guest_Hirshfeld_moment_muB": 0.0}, "RPBE": {"guest_Hirshfeld_moment_muB": 0.0}}, {"form": "in place of Ni, 1.1 Å from the plane", "r²SCAN": {"site_without_the_guest": {"neighbours": "6 Al at a mean 2.47 Å, 2 Ta at a mean 2.67 Å and 4 Ni at a mean 2.88 Å", "Voronoi_volume_A3": 12.7}, "guest_to_neighbours_A": {"Al": [2.53, 2.53, 2.57, 2.57, 2.61, 2.61], "Ta": [2.63, 2.63], "Ni": [2.93, 2.93, 2.94, 2.94]}, "guest_Voronoi_volume_A3": 13.6, "largest_move_of_the_host_A": 0.1, "guest_Bader_charge_e": -2.07, "guest_Hirshfeld_moment_muB": 0.0, "segregation_energy_eV": -0.48}}, {"form": "in place of Ni, 3.2 Å from the plane (the tightest site)", "r²SCAN": {"site_without_the_guest": {"neighbours": "8 Al at a mean 2.48 Å and 6 Ni at a mean 2.87 Å", "Voronoi_volume_A3": 11.7}, "guest_to_neighbours_A": {"Al": [2.53, 2.53, 2.54, 2.54, 2.54, 2.54, 2.55, 2.57], "Ni": [2.88, 2.9, 2.9, 2.92, 2.93, 2.94]}, "guest_Voronoi_volume_A3": 12.6, "largest_move_of_the_host_A": 0.09, "guest_Hirshfeld_moment_muB": 0.0, "segregation_energy_eV": 0.01}}], "lowest_form": {"segregation_energy_eV": {"r²SCAN": -0.67, "PBEsol": -0.72, "RPBE": -0.57}, "agreement": "The methods agree on the sign. In r²SCAN, PBEsol and RPBE the interface binds the guest. They span 0.15 eV, or 21% of the largest."}, "cohesion": {"method": "The cell is parted between its two materials by 13 Å of vacuum, with a dipole correction, and relaxed. The change in the work of separation is the guest's energy on the faces less that in its lowest form at the interface (Rice and Wang's measure), so a positive one strengthens it and a negative one embrittles it. This is ideal brittle parting, with no plasticity, and it matters only as far as the guest gathers there. r²SCAN relaxed 3 of the potential's forms on the faces. The two materials stay joined at the cell's second interface.", "lab_check": "This sort missed its lab check, of the sign of a guest's effect on adhesion. With the guest in the lowest form that counted on either face, r²SCAN (in some cases r²SCAN+rVV10) had the right sign in 12 of 13 cases where it lowers a measured adhesion, and in 6 of 11 where it raises one (3 of 11 before we found values on oxides' faces unsound, and stopped counting them). With the guest kept on the wire's face those were 9 of 13 and 9 of 11. Most of the measurements are loose, and a bare face can be far more reactive than a real one.", "doubts": ["Some of these results are doubtful; see the notes after them."], "with_the_guest_on_the_face_of_the_wire": {"form": "in place of Ni, in the outermost plane of the face of NiAl", "r²SCAN": {"site_without_the_guest": {"neighbours": "6 Al at a mean 2.46 Å and 4 Ni at a mean 2.83 Å"}, "guest_to_neighbours_A": {"Al": [2.57, 2.57, 2.58, 2.58, 2.61, 2.61], "Ni": [2.91, 2.91, 2.97, 2.97]}, "largest_move_of_the_host_A": 0.11, "guest_Bader_charge_e": -1.72, "guest_Hirshfeld_moment_muB": 0.73, "change_in_work_function_eV": -0.09, "segregation_energy_eV": -0.1}, "PBEsol": {"guest_Hirshfeld_moment_muB": 0.0}, "RPBE": {"guest_Hirshfeld_moment_muB": 0.0}, "change_in_work_of_separation_eV_per_guest": {"r²SCAN": 0.57, "PBEsol": 0.7, "RPBE": 0.6}, "at_this_coverage": {"r²SCAN": {"J_m2": 0.13, "percent_of_the_clean_work": 3.4}}, "agreement": "The methods agree on the sign. In r²SCAN, PBEsol and RPBE it raises the work of separation of the interface. They span 0.13 eV, or 19% of the largest."}, "with_the_guest_on_the_face_of_the_other_material": {"form": "1.7 Å beyond the outermost plane of the face of Ta, with one Ni site left empty on the other face", "r²SCAN": {"site_without_the_guest": {"neighbours": "6 Al at a mean 2.46 Å and 4 Ni at a mean 2.83 Å"}, "guest_to_neighbours_A": {"Ta": [2.47, 2.47, 2.8, 2.8]}, "largest_move_of_the_host_A": 0.12, "guest_Bader_charge_e": -0.54, "guest_Hirshfeld_moment_muB": 0.0, "change_in_work_function_eV": -0.55, "segregation_energy_eV": 0.44}, "PBEsol": {"guest_Hirshfeld_moment_muB": 0.0}, "RPBE": {"guest_Hirshfeld_moment_muB": 0.0}, "change_in_work_of_separation_eV_per_guest": {"r²SCAN": 1.11, "PBEsol": 1.37, "RPBE": 1.1}, "at_this_coverage": {"r²SCAN": {"J_m2": 0.26, "percent_of_the_clean_work": 6.7}}, "agreement": "The methods agree on the sign. In r²SCAN, PBEsol and RPBE it raises the work of this parting, which isn't the easiest. They span 0.27 eV, or 20% of the largest."}, "notes_on_the_results": {"doubts": ["The clean NiAl parts more easily within itself, so this isn't where the joint would break, and its own atoms may also gain by staying on the other face."]}}, "structure": {"about": "The lowest form at the interface, relaxed in r²SCAN, in Å, from the guest outwards. The interface is normal to z.", "cell": [[8.591, 0.0, 0.0], [2.864, 8.099, 0.0], [1.908, 0.719, 25.813]], "atoms": "Mo 0.00 0.00 0.00; Al -1.41 -2.13 -0.27; Al 1.42 2.13 -0.27; Al -1.51 2.11 -0.25; Al 1.52 -2.11 -0.25; Ta -0.20 1.50 2.15; Ta 0.22 -1.49 2.15; Al -1.44 -0.01 -2.28; Al 1.45 -0.01 -2.28; Ni -2.90 0.00 -0.26; Ni 2.91 0.00 -0.26; Ni 0.00 2.01 -2.28; Ni 0.01 -2.02 -2.28; Ta -2.63 -1.39 2.08; Ta 2.65 1.39 2.07; Ta -3.05 1.40 2.07; Ta 3.07 -1.39 2.08; Ni 2.86 2.02 -2.32; Ni -2.85 -2.03 -2.32; Ni -2.87 2.01 -2.31; Ni 2.88 -2.02 -2.32; Ni 0.00 -0.01 -4.31; Ta -1.42 0.00 4.41; Ta 1.46 0.00 4.41; Al -4.25 -2.06 -0.29; Al 4.26 2.05 -0.29; Ta 1.44 4.06 2.05; Al -4.29 -0.01 -2.31; Al -1.43 -4.05 -2.30; Al 1.44 -4.05 -2.29; Ni -2.88 -4.03 -0.24; Ni 2.89 4.02 -0.24; Al -1.43 2.01 -4.32; Al 1.43 2.02 -4.32; Al -1.42 -2.04 -4.33; Al 1.43 -2.04 -4.32; Ni -2.85 -0.01 -4.31; Ni 2.86 -0.01 -4.31; Ta 0.51 2.73 4.45; Ta -0.52 -2.72 4.46; Ta 2.35 -2.71 4.43; Ta -2.36 2.72 4.42; Ni 0.01 -4.05 -4.31; Ta 4.31 0.00 4.37; Ta 3.37 2.70 4.42; Ta -3.38 -2.69 4.43; Ta -4.30 -3.98 2.03; Ta 4.31 3.99 2.03; Al -4.29 -4.06 -2.30; Al 4.30 2.01 -4.33; Al -4.29 -2.03 -4.33; Al -1.43 -0.02 -6.34; Al 1.43 -0.02 -6.34; Ni -2.86 -4.07 -4.31; Ni 0.00 2.01 -6.35; Ni 0.01 -2.04 -6.35; Ta -0.43 1.37 6.71; Ta 0.47 -1.34 6.76; Ni -5.72 -4.05 -0.24; Ni -2.86 2.01 -6.34; Ni 2.86 2.00 -6.34; Ni -2.86 -2.03 -6.35; Ni 2.86 -2.04 -6.35; Ta 2.43 1.37 6.71; Ta -2.40 -1.34 6.75; Ta -3.30 1.37 6.70; Ta 3.33 -1.34 6.75; Al -4.29 -0.02 -6.34; Al -1.43 -4.07 -6.34; Al 1.43 -4.07 -6.34; Ta 1.40 4.04 6.73; Ta -1.46 4.04 6.71; Ni -5.72 -4.06 -4.32; Ni 0.00 -0.02 -8.36; Al -4.29 -4.06 -6.34; Al -1.43 2.01 -8.36; Al 1.44 2.00 -8.36; Al -1.43 -2.05 -8.37; Al 1.44 -2.05 -8.37; Ni -2.86 -0.02 -8.36; Ni 2.87 -0.03 -8.36; Ta 4.26 4.03 6.71; Ta -1.11 0.07 9.04; Ta 1.76 0.07 9.04; Ni 0.00 -4.07 -8.37; Ta -0.80 -2.77 9.04; Ta 0.48 2.70 9.11; Al 4.30 2.00 -8.36; Al -4.29 -2.05 -8.37; Ta 2.06 -2.77 9.04; Ni -2.86 -4.06 -8.37; Ta -2.38 2.70 9.11; Ta 3.35 2.70 9.11; Ta -3.67 -2.77 9.04; Ta 4.62 0.07 9.04; Al -1.43 -0.03 -10.39; Al 1.43 -0.03 -10.39; Ni 0.00 2.00 -10.38; Ni 0.00 -2.05 -10.39; Ni -5.72 -4.07 -8.36; Ni -2.86 2.00 -10.38; Ni 2.87 2.00 -10.38; Ni -2.86 -2.05 -10.39; Ni 2.87 -2.05 -10.39; Al -4.29 -0.03 -10.39; Al -1.42 -4.08 -10.39; Al 1.44 -4.08 -10.39; Al 0.44 0.72 11.40; Ni -0.95 -1.34 11.34; Ni 1.91 -1.34 11.34; Al -2.42 0.72 11.40; Ni -0.95 2.71 11.37; Ni 1.91 2.71 11.37; Al 3.30 0.72 11.40; Al 0.52 -3.40 11.40; Al -4.29 -4.08 -10.39; Ni -3.81 -1.34 11.34; Al -2.34 -3.40 11.40; Al 3.38 -3.40 11.40; Ni -0.01 -0.05 -12.41; Ni 4.78 2.71 11.37; Al -1.43 1.99 -12.41; Al 1.44 1.99 -12.41; Al -1.43 -2.06 -12.43; Al 1.44 -2.06 -12.43; Ni 2.86 -0.05 -12.41; Ni -2.87 -0.05 -12.41; Ni 0.01 -4.06 -12.41; Al -4.29 1.99 -12.41; Al -4.29 -2.06 -12.43; Ni -2.85 -4.06 -12.41; Ni -5.71 -4.06 -12.41"}, "run_times": ["relaxations with the learned potential PET-MAD, which propose the guest's sites, 3 runs (128 to 132 atoms): 62 to 153 s each on 16 vCPUs (AMD EPYC).", "r²SCAN relaxation, 11 runs (128 to 132 atoms): 86 to 1,031 s each on 8 vCPUs (AMD EPYC, AMD EPYC 9755, Intel Xeon).", "r²SCAN single point, with a search for lower electronic states, in the DFT code, 3 runs (128 to 132 atoms): 30 to 75 s each on one H200.", "r²SCAN single point, with a search for lower electronic states, in the DFT code, 11 runs (128 to 432 atoms): 40 to 182 s each on one H100.", "PBEsol stresses of the perfect crystal, for its lattice, in the DFT code (2 atoms): 5 s on 16 vCPUs (AMD EPYC).", "PBEsol single point, with a search for lower electronic states, in the DFT code, 3 runs (128 to 132 atoms): 20 to 26 s each on one H200.", "PBEsol single point, with a search for lower electronic states, in the DFT code (128 atoms): 56 s on 16 vCPUs (AMD EPYC).", "RPBE stresses of the perfect crystal, for its lattice, in the DFT code (2 atoms): 7 s on 16 vCPUs (AMD EPYC).", "RPBE single point, with a search for lower electronic states, in the DFT code, 3 runs (128 to 132 atoms): 22 to 28 s each on one H200.", "RPBE single point, with a search for lower electronic states, in the DFT code (128 atoms): 88 s on 16 vCPUs (AMD EPYC).", "r²SCAN single point, with a search for lower electronic states, in the DFT code (132 atoms): 2,038 s on 16 vCPUs (Intel Xeon).", "PBEsol single point, with a search for lower electronic states, in the DFT code, 3 runs (132 atoms): 25 to 41 s each on one H100.", "RPBE single point, with a search for lower electronic states, in the DFT code, 3 runs (132 atoms): 32 to 36 s each on one H100.", "r²SCAN relaxation, in which at least one calculation stopped for want of memory, 3 runs: 605 to 1,052 s each on 8 vCPUs (AMD EPYC 9755, Intel Xeon 6975P-C).", "r²SCAN relaxation, 5 runs (132 to 432 atoms): 15 to 36 s each on one H100."]}